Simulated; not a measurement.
{"about": "The threshold displacement energy is the least kinetic energy that one atom of a crystal has to be given for a defect to be left behind. It decides which ions and electrons damage the crystal in plasma etching, ion implantation and electron microscopy, and it depends strongly on the direction of the kick.", "case": "Te, bonded to 3 Sb, in Sb2Te3 (tetradymite structure), kicked in one direction (random direction 2, along [−1 0.34 0.66 −0.45], 100° from pointing at a bonded neighbour)", "series": ["Displacing Te, bonded to 3 Sb, in Sb2Te3 (tetradymite structure), as the kick's direction (indexed in hexagonal axes) changes", "Displacing an atom X, bonded to 3 A, in crystals A2X3 of the tetradymite structure, with the kick's direction fixed (random direction 2, along [−1 0.34 0.66 −0.45], 100° from pointing at a bonded neighbour), as the crystal changes"], "method": "Born–Oppenheimer molecular dynamics in r²SCAN, in VASP (plane waves to 300 eV, the PAW files Sb, Te, one mean-value k-point, no spin, and Gaussian smearing of 0.1 eV), in a cell of 140 atoms at the lattice constants of r²SCAN+rVV10. One atom of the relaxed crystal is given the kick, and our own velocity Verlet integrator moves the atoms on VASP's forces. Friction on the half of the atoms that lie farthest from the kick stands in for the rest of the crystal. A trajectory ends once every atom is back on a site of its own element, though not necessarily its first one, or once the damage has stopped changing. What is left is then relaxed, and counts as damage if an atom is still out of place and the cell lies over 0.5 eV above the perfect one. The kick is raised in strides of 20%, or more while no atom gets far, and the first stride that leaves damage is halved. Where an atom first went over 1.8 bonds and came back, at under two thirds of the threshold, the kicks 9.5% on either side are tried too. In this direction the damage was watched three times as long as in others, since that of one kick had healed, or seemed to change, after the usual time. This is the bulk crystal, in which the next layer stops an atom that would leave a monolayer.", "limits": "The nuclei are classical and start at rest, with no thermal or zero-point motion, which would blur the threshold. The electrons stay in their lowest state without spin, so excited states and doping play no part. The cell as a whole is neutral, though a vacancy and an interstitial in it can take opposite charges. Damage counts as lasting if it's still there at the end, however small the barrier to its healing, so much of it may not survive at room temperature. A stronger kick doesn't always leave more damage, and a narrow window of damage can be missed between the kicks that were tried, or below them.", "tests_of_the_method": "The cell's size, the friction and the rules for ending a trajectory were tested without DFT, on 180 thresholds in eight classical models of Si, diamond, SiC, GaN, CdTe, quartz and MgO, against longer runs in cells of about 4,000 atoms with no friction, and with the damage relaxed in both. Of the thresholds for any damage, 60% were the same and 86% within 20%, but 8% differed by over a factor of 1.5, and those for a vacancy and an interstitial did about as well. In the same models a search in steps of 9.5% found a lower window of damage in a tenth of the cases, a median 30% lower. The PAW files' errors at short range are from two free atoms' energy in r²SCAN, in VASP at 400 eV, less that with all electrons, in PySCF. Of 24 relaxed vacancy–interstitial pairs that were drawn at random (in Al2O3, AlN, GaAs, Ge, MgO, Si3N4, SiC, SiGe, SiO2), and run for 0.5 ps at about 250 K, 24 lasted. ", "lab_check": "In crystals of this sort these thresholds haven't been checked against measurements. In oxides, the same method's least thresholds for O came out 60% and 72% under two measured ones.", "crystal_in_r²SCAN": {"name": "Sb2Te3 (tetradymite structure)", "axes_in_which_directions_are_indexed_Å": {"a": [4.286, 0.0, 0.0], "b": [-2.143, 3.712, 0.0], "c": [0.0, 0.0, 31.085]}, "volume_per_atom_Å³": 32.96, "masses_Da": {"Sb": 121.76, "Te": 127.6}, "shortest_distance_between_the_supercell's_images_Å": 17.2, "the_struck_atom's_bonds_Å": {"Sb": [2.99, 3.0, 3.01]}, "note": "The cell, and so its axes and volume, are r²SCAN+rVV10's.", "the_struck_atom's_Bader_charge": -0.34, "mean_Bader_charges": {"Sb": 0.59, "Te": -0.39}}, "direction": {"name": "random direction 2, along [−1 0.34 0.66 −0.45], 100° from pointing at a bonded neighbour", "unit_vector": [-0.416, -0.078, -0.906], "atoms_near_its_line": [{"element": "Te", "ahead_Å": 2.91, "aside_Å": 2.59}, {"element": "Te", "ahead_Å": 3.51, "aside_Å": 1.66}]}, "threshold_displacement_energy_in_r²SCAN": {"for_any_lasting_damage": {"eV": 21.6, "between_eV": [20.6, 22.6]}, "for_a_vacancy_and_an_interstitial": {"eV": 21.6, "between_eV": [20.6, 22.6]}, "about": "Each is the middle of the two kicks that it lies between. The second needs an empty site: one that is left over when as many sites as possible are each given an atom of their own, within 0.8 of their shortest bond, or 0.65 for an atom of another element that has a nearer site. The second is usually sought up to three times the first, or 153 eV. The first also counts switched bonds and swapped atoms, if they cost over 0.5 eV. Either counts damage among any of the crystal's elements, and not only the struck one."}, "kicks_tried_in_r²SCAN": [{"kick_eV": 6.91, "outcome": "no damage: the crystal healed", "farthest_move_of_the_struck_atom_Å": 2.77, "most_kinetic_energy_of_another_atom_eV": 1.5, "fs": 856, "steps": 124, "drift_in_energy_as_percent_of_the_kick": -0.3}, {"kick_eV": 8.29, "outcome": "no damage: the crystal healed", "farthest_move_of_the_struck_atom_Å": 2.99, "most_kinetic_energy_of_another_atom_eV": 2.1, "fs": 894, "steps": 131, "drift_in_energy_as_percent_of_the_kick": -0.4}, {"kick_eV": 9.95, "outcome": "no damage: the crystal healed", "farthest_move_of_the_struck_atom_Å": 3.13, "most_kinetic_energy_of_another_atom_eV": 2.7, "fs": 847, "steps": 127, "drift_in_energy_as_percent_of_the_kick": -0.3}, {"kick_eV": 11.9, "outcome": "no damage: the crystal healed", "farthest_move_of_the_struck_atom_Å": 3.27, "most_kinetic_energy_of_another_atom_eV": 3.5, "fs": 808, "steps": 124, "drift_in_energy_as_percent_of_the_kick": -0.2}, {"kick_eV": 14.3, "outcome": "no damage: the crystal healed", "farthest_move_of_the_struck_atom_Å": 3.56, "most_kinetic_energy_of_another_atom_eV": 4.2, "fs": 781, "steps": 123, "drift_in_energy_as_percent_of_the_kick": -1.0}, {"kick_eV": 17.2, "outcome": "no damage: the crystal healed", "farthest_move_of_the_struck_atom_Å": 3.88, "most_kinetic_energy_of_another_atom_eV": 5.1, "fs": 2112, "steps": 304, "drift_in_energy_as_percent_of_the_kick": -0.4}, {"kick_eV": 20.6, "outcome": "no damage: the crystal healed", "farthest_move_of_the_struck_atom_Å": 3.9, "most_kinetic_energy_of_another_atom_eV": 5.9, "fs": 1039, "steps": 165, "drift_in_energy_as_percent_of_the_kick": -0.6}, {"kick_eV": 22.6, "outcome": "damage (empty sites: 1 Sb; atoms between sites or sharing one: 1 Sb and 1 Te)", "farthest_move_of_the_struck_atom_Å": 4.54, "most_kinetic_energy_of_another_atom_eV": 6.4, "stored_energy_eV": 2.26, "fs": 3767, "steps": 531, "drift_in_energy_as_percent_of_the_kick": -0.7}, {"kick_eV": 24.8, "outcome": "damage (empty sites: 1 Sb; atoms between sites or sharing one: 1 Sb and 2 Te)", "farthest_move_of_the_struck_atom_Å": 5.79, "most_kinetic_energy_of_another_atom_eV": 7.9, "stored_energy_eV": 4.32, "fs": 3546, "steps": 504, "drift_in_energy_as_percent_of_the_kick": -0.7}], "course_of_the_weakest_damaging_kick_in_r²SCAN": {"kick_eV": 22.6, "columns": ["fs", "the struck atom's distance from its site, Å", "its kinetic energy, eV", "the cell's potential energy, eV"], "rows": [[6.85, 0.4, 22.3, 0.3], [10.73, 0.62, 21.95, 0.65], [16.62, 0.96, 21.29, 1.31], [24.62, 1.41, 20.12, 2.45], [35.08, 1.97, 17.1, 5.33], [52.52, 2.73, 10.04, 8.17], [79.43, 3.48, 1.56, 9.9], [117.6, 3.61, 0.02, 10.51], [174.38, 3.62, 0.1, 15.52], [264.38, 3.68, 0.48, 12.7], [391.88, 3.72, 0.28, 12.94], [586.88, 3.86, 0.62, 10.21], [879.38, 4.12, 0.41, 8.95], [1321.88, 3.64, 0.09, 6.86], [1981.88, 3.41, 0.0, 4.27], [2971.88, 3.89, 0.0, 3.02]], "highest_potential_energy": {"eV": 15.65, "as_percent_of_the_kick": 69, "fs": 181.9, "the_struck_atom's_distance_from_its_site_Å": 3.62}, "most_kinetic_energy_of_another_atom": {"element": "Sb", "eV": 6.44, "fs": 95.0}, "closest_approaches_Å": {"Sb–Sb": 2.61, "Sb–Te": 2.17, "Te–Te": 2.13}, "error_of_the_PAW_files_for_two_free_atoms_that_close_as_percent_of_the_kick": {"Sb–Te": 0.1, "Te–Te": 0.0}}, "what_it_leaves_in_r²SCAN": {"kick_eV": 22.6, "the_struck_atom_ends": "on another site of its own element, 3.8 Å from its start", "empty_sites": [{"element": "Sb", "from_the_struck_atom's_site_Å": 5.32}], "atoms_out_of_place": 2, "those_atoms": [{"atom": "another Sb (number 30)", "moved_Å": 2.52, "nearest_site": "Te", "from_that_site_Å": 1.9, "from_the_nearest_empty_site_or_its_periodic_image_Å": 2.52, "shares_that_site_with_number": 9, "neighbours_Å": [["Te", 2.77], ["Te", 2.93], ["Te", 2.97], ["Te", 3.24], ["Sb", 3.32]]}, {"atom": "another Te (number 9)", "moved_Å": 0.98, "nearest_site": "Te", "from_that_site_Å": 0.98, "from_the_nearest_empty_site_or_its_periodic_image_Å": 3.8, "shares_that_site_with_number": 30, "neighbours_Å": [["Sb", 2.77], ["Sb", 2.94], ["Te", 3.36]]}], "atoms_that_took_a_like_atom's_site": 2, "stored_energy_eV": 2.26, "stored_as_percent_of_the_kick": 10}, "energies_by_method": {"about": "Single points in VASP, without spin, on the r²SCAN structures from the kick of 22.6 eV, each less the perfect cell's energy in the same method. They show how far the methods agree on the energies behind the threshold, and aren't thresholds themselves.", "potential_energy_of_its_highest_frame": {"r²SCAN": {"eV": 15.65}, "PBEsol": {"eV": 13.96, "percent_over_r²SCAN": -10.8}, "RPBE": {"eV": 15.16, "percent_over_r²SCAN": -3.1}, "HSE06": {"eV": 14.89, "percent_over_r²SCAN": -4.9}, "with_other_settings": {"r²SCAN on four k-points": {"eV": 15.62, "percent_over_r²SCAN": -0.2}}, "the_methods_agree_on_its_sign": true}, "energy_stored_in_the_relaxed_damage": {"r²SCAN": {"eV": 2.26}, "PBEsol": {"eV": 2.1, "percent_over_r²SCAN": -6.7}, "RPBE": {"eV": 2.24, "percent_over_r²SCAN": -0.6}, "HSE06": {"eV": 2.02, "percent_over_r²SCAN": -10.2}, "with_other_settings": {"r²SCAN on four k-points": {"eV": 2.26, "percent_over_r²SCAN": 0.3}}, "the_methods_agree_on_its_sign": true}, "spin": "In r²SCAN, a start from parallel moments on the atoms around the damage finds no lower state with spin."}, "projectiles_from_r²SCAN's_threshold_for_any_damage": {"about": "The least energy with which each could hand a free atom of this element 21.6 eV, in one head-on collision. These aren't a real ion's thresholds: it loses energy on its way in and pushes on several atoms at once, but in a compound can hand on more by way of another element's atom.", "ions_eV": {"H": 694.0, "He": 183.0, "B": 75.0, "F": 47.9, "Ar": 29.7, "As": 23.2, "Xe": 21.6}, "electron_keV": 732.0}, "doubts": ["Some of these results are doubtful; see the notes after them."], "structures": {"about": "Lengths are in Å, positions are Cartesian, and atoms are counted from 0.", "primitive_cell": {"symbols": ["Sb", "Sb", "Te", "Te", "Te"], "cell": [[2.1429, 1.2372, 10.3616], [-2.1429, 1.2372, 10.3616], [0.0, -2.4744, 10.3616]], "positions": [[0.0, 0.0, 12.3389], [0.0, 0.0, 18.7458], [0.0, 0.0, 0.0], [0.0, 0.0, 6.6796], [0.0, 0.0, 24.4051]]}, "struck_atom_of_the_primitive_cell": 3, "supercell_in_primitive_vectors": [[-4, 1, 2], [0, 3, -4], [0, -4, 3]], "struck_atom_of_the_supercell": {"number": 3, "starts_at": [-2.148, -13.604, -14.039]}, "supercell_after_the_kick_of_22.6_eV": {"symbols": ["Sb", "Sb", "Te", "Te", "Te", "Sb", "Sb", "Te", "Te", "Te", "Sb", "Sb", "Te", "Te", "Te", "Sb", "Sb", "Te", "Te", "Te", "Sb", "Sb", "Te", "Te", "Te", "Sb", "Sb", "Te", "Te", "Te", "Sb", "Sb", "Te", "Te", "Te", "Sb", "Sb", "Te", "Te", "Te", "Sb", "Sb", "Te", "Te", "Te", "Sb", "Sb", "Te", "Te", "Te", "Sb", "Sb", "Te", "Te", "Te", "Sb", "Sb", "Te", "Te", "Te", "Sb", "Sb", "Te", "Te", "Te", "Sb", "Sb", "Te", "Te", "Te", "Sb", "Sb", "Te", "Te", "Te", "Sb", "Sb", "Te", "Te", "Te", "Sb", "Sb", "Te", "Te", "Te", "Sb", "Sb", "Te", "Te", "Te", "Sb", "Sb", "Te", "Te", "Te", "Sb", "Sb", "Te", "Te", "Te", "Sb", "Sb", "Te", "Te", "Te", "Sb", "Sb", "Te", "Te", "Te", "Sb", "Sb", "Te", "Te", "Te", "Sb", "Sb", "Te", "Te", "Te", "Sb", "Sb", "Te", "Te", "Te", "Sb", "Sb", "Te", "Te", "Te", "Sb", "Sb", "Te", "Te", "Te", "Sb", "Sb", "Te", "Te", "Te"], "cell": [[-10.7144, -8.6604, -10.3616], [-6.4286, 13.6091, -10.3616], [8.5715, -12.3719, -10.3616]], "positions": [[-2.17, -13.6, -8.41], [-2.15, -13.61, -1.96], [-2.15, -13.57, -20.71], [-4.53, -12.73, -16.89], [-2.21, -13.56, 3.66], [-4.3, -9.9, -8.4], [-4.31, -9.94, -1.91], [-4.26, -9.95, -20.68], [-4.17, -9.88, -14.18], [-3.68, -9.36, 4.23], [-6.46, -6.19, -8.39], [-6.4, -6.21, -2.01], [-6.45, -6.18, -20.66], [-6.44, -6.12, -14.04], [-6.45, -6.15, 3.66], [-6.61, -8.52, 1.88], [-6.42, -8.5, 8.39], [-6.41, -8.66, -10.39], [-6.43, -8.7, -3.64], [-6.44, -8.68, 14.03], [-8.6, -2.35, -8.29], [-8.55, -2.5, -1.99], [-8.56, -2.48, -20.74], [-8.6, -2.44, -14.03], [-8.57, -2.44, 3.68], [-8.6, -4.88, 2.02], [-8.6, -4.89, 8.38], [-8.57, -4.94, -10.37], [-8.55, -4.99, -3.7], [-8.57, -4.96, 14.04], [-12.13, 2.45, -6.69], [-10.61, 1.18, -2.06], [-10.69, 1.24, -20.75], [-10.73, 1.24, -14.01], [-10.72, 1.23, 3.66], [-2.16, -6.23, -8.4], [-2.14, -6.21, -1.99], [-2.14, -6.2, -20.7], [-2.13, -6.01, -13.96], [-2.06, -6.15, 3.65], [-2.06, -8.66, 1.87], [-2.1, -8.66, 8.44], [-2.14, -8.67, -10.38], [-2.17, -8.7, -3.64], [-2.17, -8.7, 14.04], [-4.3, -2.42, -8.32], [-4.27, -2.48, -1.95], [-4.27, -2.49, -20.71], [-4.29, -2.44, -14.03], [-4.26, -2.47, 3.68], [-4.27, -4.92, 1.96], [-4.29, -4.86, 8.43], [-4.3, -4.96, -10.41], [-4.29, -4.97, -3.68], [-4.31, -4.98, 14.05], [-6.55, 1.2, -8.29], [-6.38, 1.17, -1.97], [-6.42, 1.22, -20.76], [-6.45, 1.26, -14.0], [-6.44, 1.21, 3.67], [-6.4, -1.24, 1.97], [-6.45, -1.21, 8.41], [-6.44, -1.23, -10.35], [-6.39, -1.28, -3.68], [-6.44, -1.23, 14.07], [-8.6, 2.47, 1.95], [-8.69, 2.43, 8.51], [-8.62, 2.45, -10.33], [-8.45, 2.43, -3.66], [-8.51, 2.49, 14.01], [2.17, -8.66, 1.99], [2.16, -8.7, 8.32], [2.15, -8.7, -10.39], [2.11, -8.69, -3.67], [2.14, -8.72, 14.0], [-0.06, -2.47, -8.36], [0.0, -2.47, -2.03], [0.04, -2.49, -20.71], [0.01, -2.44, -14.03], [0.05, -2.46, 3.68], [0.02, -4.92, 2.04], [0.01, -4.95, 8.39], [-0.01, -4.95, -10.35], [-0.01, -4.98, -3.69], [-0.07, -5.01, 14.03], [-2.19, 1.26, -8.4], [-2.08, 1.24, -2.03], [-2.1, 1.18, -20.71], [-2.16, 1.24, -14.03], [-2.12, 1.22, 3.68], [-2.11, -1.24, 1.96], [-2.14, -1.21, 8.37], [-2.16, -1.18, -10.31], [-2.14, -1.27, -3.71], [-2.2, -1.22, 14.05], [-4.29, 2.42, 2.02], [-4.38, 2.47, 8.39], [-4.29, 2.49, -10.37], [-4.26, 2.45, -3.71], [-4.27, 2.49, 14.05], [-6.47, 6.14, 1.96], [-6.44, 6.13, 8.35], [-6.4, 6.21, -10.35], [-6.42, 6.18, -3.68], [-6.38, 6.2, 14.04], [6.42, -8.63, 1.97], [6.41, -8.53, 8.5], [6.43, -8.71, -10.39], [6.43, -8.67, -3.7], [6.44, -8.67, 14.03], [4.33, -4.93, 1.95], [4.3, -4.94, 8.43], [4.27, -4.99, -10.35], [4.24, -5.01, -3.66], [6.48, -6.22, 17.0], [2.18, -1.2, 1.95], [2.24, -1.31, 8.52], [2.13, -1.26, -10.32], [2.13, -1.26, -3.7], [2.04, -1.21, 13.98], [0.01, 2.49, 1.94], [-0.05, 2.47, 8.26], [-0.03, 2.5, -10.35], [0.01, 2.49, -3.67], [-0.03, 2.5, 14.06], [-0.14, 0.05, 12.34], [-0.01, 0.07, 18.75], [0.02, -0.01, -0.02], [0.02, -0.03, 6.71], [0.01, 0.0, 24.4], [-2.13, 6.12, 1.92], [-2.14, 6.18, 8.39], [-2.12, 6.2, -10.39], [-2.14, 6.2, -3.67], [-2.13, 6.21, 14.04], [-4.39, 9.77, 1.96], [-4.4, 9.84, 8.39], [-4.22, 9.94, -10.43], [-4.28, 9.91, -3.63], [-4.27, 9.9, 14.03]]}}, "notes_on_the_results": {"doubts": ["At 22.6 eV an atom ends 0.84 bonds from its own site, close to where that site would count as empty or not, so the threshold for a vacancy may rest on our choice of that limit."]}, "run_times": ["r²SCAN+rVV10 relaxation of the crystal's own cell in VASP (5 atoms): 5,179 s on 16 vCPUs (AMD EPYC).", "r²SCAN relaxation in VASP (140 atoms): 598 s on 32 vCPUs (AMD EPYC).", "a leg of a r²SCAN trajectory in VASP, 35 runs (140 atoms): 584 to 3,824 s each on 32 vCPUs (AMD EPYC, Intel Xeon).", "r²SCAN relaxation after a trajectory, in VASP, 2 runs (140 atoms): 244 to 1,430 s each on 32 vCPUs (AMD EPYC, Intel Xeon).", "single points in VASP (r²SCAN, PBEsol, RPBE), 3 runs (140 atoms): 125 to 188 s each on 32 vCPUs (AMD EPYC).", "single point in VASP (r²SCAN), 4 runs (140 atoms): 253 to 505 s each on 32 vCPUs (AMD EPYC).", "single points in VASP (r²SCAN, HSE06), 3 runs (140 atoms): 2,105 to 8,086 s each on 32 vCPUs (AMD EPYC, Intel Xeon).", "r²SCAN single point in VASP, with Bader's charges by critic2 (140 atoms): 302 s on 32 vCPUs (Intel Xeon)."]}